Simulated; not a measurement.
{"material": "Al₀.₃₁₂₅Ga₀.₆₈₇₅N/Al₀.₆₈₇₅Ga₀.₃₁₂₅N on AlN(0001)", "family": "junctions of wurtzite nitrides and oxides", "design": {"substrate": "AlN", "face": "0001", "first": "Al0.3125Ga0.6875N", "second": "Al0.6875Ga0.3125N"}, "junction": "Al₀.₃₁₂₅Ga₀.₆₈₇₅N/Al₀.₆₈₇₅Ga₀.₃₁₂₅N on AlN(0001)", "substrate": "AlN", "face": "0001", "method": "VASP. Each layer is strained to the substrate's lattice and relaxed in r²SCAN+rVV10. Its band edges are HSE06's, plus the shift that spin–orbit coupling gives the valence edge in r²SCAN. A superlattice of the two, relaxed in r²SCAN, lines them up. An alloy's conduction edge is the centre of its lowest unfolded valley.", "check_against_measurements": {"summary": "Against ten measured wurtzite junctions, all with GaN or ZnO as one side, changes in the barrier for holes were worse than predicting none. That comes from ScAlN on GaN, which missed a second-hand value (Jin et al., 2020, as quoted by Lonergan et al., 2026) by 0.79 eV. Our DFT code gives the same barrier within 0.01, and the cause is unchecked. Scandium was left out of these rules after that was seen. The other nine missed by 0.07 on average, where their measured barriers average only 0.11 and none is over 0.25, so they miss the bar too. Of four barriers for electrons, two came out at about half the measured value, and one at over twice it. Larger barriers are unchecked, and the gaps weren't scored.", "properties": {"barrier for electrons": {"bar": "missed, with only four measured junctions against the six needed, which were 0.18 eV off on barriers that average 0.33", "least_change_taken_as_resolved": "0.35 eV"}, "barrier for holes": {"bar": "missed, with an error in a change of 0.25 eV, or 0.09 without one junction with scandium, where predicting no change has 0.17 and the bar is half of that", "least_change_taken_as_resolved": "0.35 eV"}}, "failed": {"barrier for holes, counting one junction with scandium, which was then left out of the family": "an error in a change of 0.25 eV, against a bar of 0.09 and 0.17 for predicting no change"}}, "limits": "The atoms are at rest and the interfaces abrupt. Each layer is taken as coherent and uniform, whether or not it could be grown so. This method's gaps are mostly too small, by up to about 0.3 eV in cubic III–V compounds, 0.5 in cubic II–VI ones and 0.9 in ZnO, so it can close a narrow gap that is really open. On this polar face the layers' polarisation gives them fields. The barriers are the steps at the interfaces, without those. An alloy's small cell can split its top valence bands without any strain, which lifts its valence edge. The small cell also mixes the valleys, so the conduction edge can lie 0.3 eV above the cell's lowest level, and is then uncertain by about 0.1. The line-up is the mean over two cuts of the alloy's cell, of which the first is shown.", "definition": "A barrier is the step in energy that a carrier meets in passing from the first layer into the second, as the mean of the superlattice's two interfaces. For electrons it is the second layer's conduction edge less the first's, and for holes the first layer's valence edge less the second's.", "barriers_eV": {"HSE06": {"electrons": 0.496, "holes": 0.335}, "HSE06 with spin–orbit coupling": {"electrons": 0.496, "holes": 0.335}}, "alignment_as_calculated": "of type I, with both carriers in the first layer, though its smaller barrier is near enough to zero for the method's error to change the type", "fields_along_0001_in_the_superlattices_layers_MV_per_cm": [-2.2, 1.8], "first_layer": {"material": "Al0.3125Ga0.6875N", "cell": "one special quasirandom structure of 32 atoms", "unstrained_a_by_Vegards_law_A": 3.157, "mean_strain_in_plane_percent": -1.74, "strain_along_growth_axis_percent": 1.0, "mean_tensile_stress_in_plane_GPa": -8.4, "mean_bond_lengths_A": {"Al–N": 1.879, "Ga–N": 1.928}, "band_gap_eV": {"HSE06": 3.967, "HSE06 with spin–orbit coupling": 3.965}, "HSE06_valleys_above_conduction_edge_eV": {"Γ": [0.0], "U": [1.58, 1.57, 1.57], "K": [2.06], "M": [2.69, 2.66, 2.67]}, "r2SCAN_splitting_of_top_two_valence_bands_by_strain_and_the_cells_low_symmetry_eV": 0.011, "structure_before_relaxing": {"cell_A": [[6.204, 0.0, 0.0], [-3.102, 5.373, 0.0], [0.0, 0.0, 10.338]], "symbols": ["Al", "N", "Ga", "N", "Al", "N", "Ga", "N", "Al", "N", "Ga", "N", "Ga", "N", "Ga", "N", "Ga", "N", "Al", "N", "Ga", "N", "Ga", "N", "Al", "N", "Ga", "N", "Ga", "N", "Ga", "N"], "positions_A": [[-0.0, 1.791, 1.292], [-0.0, 1.791, 3.231], [1.551, 0.895, 3.877], [1.551, 0.895, 0.646], [-0.0, 1.791, 6.462], [-0.0, 1.791, 8.4], [1.551, 0.895, 9.046], [1.551, 0.895, 5.815], [-1.551, 4.477, 1.292], [-1.551, 4.477, 3.231], [-0.0, 3.582, 3.877], [-0.0, 3.582, 0.646], [-1.551, 4.477, 6.462], [-1.551, 4.477, 8.4], [-0.0, 3.582, 9.046], [-0.0, 3.582, 5.815], [3.102, 1.791, 1.292], [3.102, 1.791, 3.231], [4.653, 0.895, 3.877], [4.653, 0.895, 0.646], [3.102, 1.791, 6.462], [3.102, 1.791, 8.4], [4.653, 0.895, 9.046], [4.653, 0.895, 5.815], [1.551, 4.477, 1.292], [1.551, 4.477, 3.231], [3.102, 3.582, 3.877], [3.102, 3.582, 0.646], [1.551, 4.477, 6.462], [1.551, 4.477, 8.4], [3.102, 3.582, 9.046], [3.102, 3.582, 5.815]]}, "structure_after_relaxing": {"cell_A": [[6.204, 0.0, 0.0], [-3.102, 5.373, 0.0], [0.0, 0.0, 10.333]], "symbols": ["Al", "N", "Ga", "N", "Al", "N", "Ga", "N", "Al", "N", "Ga", "N", "Ga", "N", "Ga", "N", "Ga", "N", "Al", "N", "Ga", "N", "Ga", "N", "Al", "N", "Ga", "N", "Ga", "N", "Ga", "N"], "positions_A": [[-0.003, 1.79, 1.302], [-0.035, 1.771, 3.186], [1.541, 0.894, 3.872], [1.514, 0.88, 0.677], [-0.006, 1.789, 6.444], [-0.003, 1.794, 8.334], [1.541, 0.901, 9.057], [1.517, 0.913, 5.819], [-1.549, 4.478, 1.289], [-1.549, 4.48, 3.169], [0.0, 3.579, 3.861], [0.002, 3.578, 0.702], [-1.547, 4.477, 6.465], [-1.548, 4.475, 8.405], [0.002, 3.572, 9.072], [0.001, 3.543, 5.808], [3.104, 1.786, 1.308], [3.135, 1.769, 3.251], [4.662, 0.893, 3.864], [4.69, 0.877, 0.672], [3.11, 1.786, 6.451], [3.104, 1.79, 8.4], [4.663, 0.898, 9.06], [4.691, 0.913, 5.759], [1.548, 4.481, 1.301], [1.548, 4.519, 3.191], [3.101, 3.59, 3.861], [3.099, 3.619, 0.689], [1.549, 4.484, 6.453], [1.548, 4.478, 8.395], [3.1, 3.584, 9.073], [3.103, 3.585, 5.797]]}}, "second_layer": {"material": "Al0.6875Ga0.3125N", "cell": "one special quasirandom structure of 32 atoms", "unstrained_a_by_Vegards_law_A": 3.127, "mean_strain_in_plane_percent": -0.8, "strain_along_growth_axis_percent": 0.57, "mean_tensile_stress_in_plane_GPa": -3.7, "mean_bond_lengths_A": {"Al–N": 1.884, "Ga–N": 1.934}, "band_gap_eV": {"HSE06": 4.799, "HSE06 with spin–orbit coupling": 4.797}, "HSE06_valleys_above_conduction_edge_eV": {"Γ": [0.0], "U": [1.1, 1.11, 1.1], "K": [1.39], "M": [1.96, 2.02, 1.96]}, "r2SCAN_splitting_of_top_two_valence_bands_by_strain_and_the_cells_low_symmetry_eV": 0.019, "structure_before_relaxing": {"cell_A": [[6.204, 0.0, 0.0], [-3.102, 5.373, 0.0], [0.0, 0.0, 10.121]], "symbols": ["Al", "N", "Al", "N", "Al", "N", "Ga", "N", "Al", "N", "Al", "N", "Al", "N", "Ga", "N", "Al", "N", "Ga", "N", "Al", "N", "Ga", "N", "Ga", "N", "Al", "N", "Al", "N", "Al", "N"], "positions_A": [[-0.0, 1.791, 1.265], [-0.0, 1.791, 3.163], [1.551, 0.895, 3.795], [1.551, 0.895, 0.633], [-0.0, 1.791, 6.325], [-0.0, 1.791, 8.223], [1.551, 0.895, 8.856], [1.551, 0.895, 5.693], [-1.551, 4.477, 1.265], [-1.551, 4.477, 3.163], [-0.0, 3.582, 3.795], [-0.0, 3.582, 0.633], [-1.551, 4.477, 6.325], [-1.551, 4.477, 8.223], [-0.0, 3.582, 8.856], [-0.0, 3.582, 5.693], [3.102, 1.791, 1.265], [3.102, 1.791, 3.163], [4.653, 0.895, 3.795], [4.653, 0.895, 0.633], [3.102, 1.791, 6.325], [3.102, 1.791, 8.223], [4.653, 0.895, 8.856], [4.653, 0.895, 5.693], [1.551, 4.477, 1.265], [1.551, 4.477, 3.163], [3.102, 3.582, 3.795], [3.102, 3.582, 0.633], [1.551, 4.477, 6.325], [1.551, 4.477, 8.223], [3.102, 3.582, 8.856], [3.102, 3.582, 5.693]]}, "structure_after_relaxing": {"cell_A": [[6.204, 0.0, 0.0], [-3.102, 5.373, 0.0], [0.0, 0.0, 10.129]], "symbols": ["Al", "N", "Al", "N", "Al", "N", "Ga", "N", "Al", "N", "Al", "N", "Al", "N", "Ga", "N", "Al", "N", "Ga", "N", "Al", "N", "Ga", "N", "Ga", "N", "Al", "N", "Al", "N", "Al", "N"], "positions_A": [[0.004, 1.792, 1.281], [0.033, 1.812, 3.172], [1.553, 0.895, 3.788], [1.551, 0.893, 0.696], [0.008, 1.793, 6.298], [0.006, 1.79, 8.177], [1.551, 0.892, 8.864], [1.554, 0.895, 5.687], [-1.556, 4.474, 1.279], [-1.554, 4.476, 3.183], [-0.007, 3.581, 3.801], [-0.036, 3.563, 0.673], [-1.554, 4.478, 6.296], [-1.586, 4.461, 8.188], [-0.005, 3.582, 8.852], [-0.002, 3.583, 5.697], [3.099, 1.799, 1.268], [3.068, 1.815, 3.16], [4.65, 0.903, 3.81], [4.655, 0.934, 0.679], [3.094, 1.796, 6.312], [3.096, 1.83, 8.2], [4.653, 0.898, 8.85], [4.65, 0.896, 5.758], [1.558, 4.471, 1.275], [1.553, 4.438, 3.221], [3.108, 3.579, 3.804], [3.141, 3.563, 0.614], [1.553, 4.468, 6.309], [1.584, 4.455, 8.205], [3.106, 3.581, 8.846], [3.104, 3.58, 5.693]]}}, "superlattice_before_relaxing": {"cell_A": [[6.204, 0.0, 0.0], [-3.102, 5.373, 0.0], [0.0, 0.0, 30.693]], "symbols": ["Al", "N", "Ga", "N", "Al", "N", "Ga", "N", "Al", "N", "Ga", "N", "Ga", "N", "Ga", "N", "Ga", "N", "Al", "N", "Ga", "N", "Ga", "N", "Al", "N", "Ga", "N", "Ga", "N", "Ga", "N", "Al", "N", "Ga", "N", "Al", "N", "Ga", "N", "Ga", "N", "Al", "N", "Al", "N", "Ga", "N", "Al", "N", "Al", "N", "Al", "N", "Ga", "N", "Al", "N", "Al", "N", "Al", "N", "Ga", "N", "Al", "N", "Ga", "N", "Al", "N", "Ga", "N", "Ga", "N", "Al", "N", "Al", "N", "Al", "N", "Al", "N", "Al", "N", "Al", "N", "Al", "N", "Al", "N", "Ga", "N", "Ga", "N", "Al", "N"], "positions_A": [[-0.003, 1.79, 1.302], [-0.035, 1.771, 3.186], [1.541, 0.894, 3.872], [1.514, 0.88, 0.677], [-0.006, 1.789, 6.444], [-0.003, 1.794, 8.334], [1.541, 0.901, 9.057], [1.517, 0.913, 5.819], [-1.549, 4.478, 1.289], [-1.549, 4.48, 3.169], [0.0, 3.579, 3.861], [0.002, 3.578, 0.702], [-1.547, 4.477, 6.465], [-1.548, 4.475, 8.405], [0.002, 3.572, 9.072], [0.001, 3.543, 5.808], [3.104, 1.786, 1.308], [3.135, 1.769, 3.251], [4.662, 0.893, 3.864], [4.69, 0.877, 0.672], [3.11, 1.786, 6.451], [3.104, 1.79, 8.4], [4.663, 0.898, 9.06], [4.691, 0.913, 5.759], [1.548, 4.481, 1.301], [1.548, 4.519, 3.191], [3.101, 3.59, 3.861], [3.099, 3.619, 0.689], [1.549, 4.484, 6.453], [1.548, 4.478, 8.395], [3.1, 3.584, 9.073], [3.103, 3.585, 5.797], [-0.003, 1.79, 11.635], [-0.035, 1.771, 13.519], [1.541, 0.894, 14.205], [1.514, 0.88, 11.01], [-1.549, 4.478, 11.622], [-1.549, 4.48, 13.502], [0.0, 3.579, 14.193], [0.002, 3.578, 11.034], [3.104, 1.786, 11.641], [3.135, 1.769, 13.584], [4.662, 0.893, 14.196], [4.69, 0.877, 11.005], [1.548, 4.481, 11.633], [1.548, 4.519, 13.524], [3.101, 3.59, 14.193], [3.099, 3.619, 11.022], [0.004, 1.792, 16.78], [0.033, 1.812, 18.67], [1.553, 0.895, 19.287], [1.551, 0.893, 16.195], [0.008, 1.793, 21.796], [0.006, 1.79, 23.676], [1.551, 0.892, 24.363], [1.554, 0.895, 21.186], [-1.556, 4.474, 16.778], [-1.554, 4.476, 18.682], [-0.007, 3.581, 19.3], [-0.036, 3.563, 16.172], [-1.554, 4.478, 21.795], [-1.586, 4.461, 23.687], [-0.005, 3.582, 24.351], [-0.002, 3.583, 21.196], [3.099, 1.799, 16.767], [3.068, 1.815, 18.659], [4.65, 0.903, 19.309], [4.655, 0.934, 16.177], [3.094, 1.796, 21.81], [3.096, 1.83, 23.699], [4.653, 0.898, 24.349], [4.65, 0.896, 21.257], [1.558, 4.471, 16.774], [1.553, 4.438, 18.72], [3.108, 3.579, 19.302], [3.141, 3.563, 16.113], [1.553, 4.468, 21.808], [1.584, 4.455, 23.704], [3.106, 3.581, 24.345], [3.104, 3.58, 21.192], [0.004, 1.792, 26.909], [0.033, 1.812, 28.8], [1.553, 0.895, 29.416], [1.551, 0.893, 26.324], [-1.556, 4.474, 26.907], [-1.554, 4.476, 28.811], [-0.007, 3.581, 29.429], [-0.036, 3.563, 26.301], [3.099, 1.799, 26.896], [3.068, 1.815, 28.788], [4.65, 0.903, 29.438], [4.655, 0.934, 26.307], [1.558, 4.471, 26.903], [1.553, 4.438, 28.849], [3.108, 3.579, 29.432], [3.141, 3.563, 26.242]]}, "superlattice_after_relaxing": {"cell_A": [[6.204, 0.0, 0.0], [-3.102, 5.373, 0.0], [0.0, 0.0, 30.693]], "symbols": ["Al", "N", "Ga", "N", "Al", "N", "Ga", "N", "Al", "N", "Ga", "N", "Ga", "N", "Ga", "N", "Ga", "N", "Al", "N", "Ga", "N", "Ga", "N", "Al", "N", "Ga", "N", "Ga", "N", "Ga", "N", "Al", "N", "Ga", "N", "Al", "N", "Ga", "N", "Ga", "N", "Al", "N", "Al", "N", "Ga", "N", "Al", "N", "Al", "N", "Al", "N", "Ga", "N", "Al", "N", "Al", "N", "Al", "N", "Ga", "N", "Al", "N", "Ga", "N", "Al", "N", "Ga", "N", "Ga", "N", "Al", "N", "Al", "N", "Al", "N", "Al", "N", "Al", "N", "Al", "N", "Al", "N", "Al", "N", "Ga", "N", "Ga", "N", "Al", "N"], "positions_A": [[0.005, 1.793, 1.281], [-0.03, 1.772, 3.173], [1.542, 0.893, 3.864], [1.517, 0.878, 0.634], [-0.006, 1.789, 6.436], [-0.003, 1.793, 8.334], [1.541, 0.902, 9.057], [1.517, 0.913, 5.816], [-1.549, 4.479, 1.265], [-1.548, 4.481, 3.154], [0.001, 3.579, 3.844], [-0.0, 3.58, 0.663], [-1.545, 4.476, 6.459], [-1.548, 4.475, 8.407], [0.003, 3.572, 9.069], [0.001, 3.543, 5.801], [3.096, 1.79, 1.299], [3.133, 1.77, 3.244], [4.664, 0.893, 3.843], [4.686, 0.878, 0.696], [3.112, 1.786, 6.442], [3.105, 1.79, 8.4], [4.663, 0.898, 9.061], [4.693, 0.914, 5.748], [1.549, 4.473, 1.282], [1.549, 4.516, 3.178], [3.103, 3.591, 3.847], [3.102, 3.618, 0.65], [1.549, 4.485, 6.443], [1.548, 4.478, 8.394], [3.099, 3.583, 9.069], [3.105, 3.585, 5.791], [-0.002, 1.79, 11.642], [-0.034, 1.77, 13.537], [1.543, 0.891, 14.221], [1.513, 0.881, 11.017], [-1.55, 4.478, 11.623], [-1.551, 4.481, 13.507], [-0.005, 3.582, 14.201], [0.003, 3.578, 11.043], [3.103, 1.788, 11.647], [3.133, 1.77, 13.596], [4.659, 0.895, 14.208], [4.69, 0.877, 11.016], [1.549, 4.48, 11.641], [1.549, 4.519, 13.542], [3.105, 3.59, 14.212], [3.098, 3.62, 11.027], [-0.003, 1.79, 16.764], [0.031, 1.811, 18.658], [1.552, 0.896, 19.286], [1.548, 0.892, 16.183], [0.008, 1.792, 21.804], [0.006, 1.789, 23.681], [1.552, 0.891, 24.374], [1.553, 0.896, 21.184], [-1.551, 4.479, 16.784], [-1.551, 4.477, 18.683], [-0.007, 3.58, 19.302], [-0.038, 3.564, 16.155], [-1.555, 4.478, 21.798], [-1.587, 4.461, 23.689], [-0.006, 3.582, 24.357], [-0.002, 3.581, 21.196], [3.104, 1.789, 16.756], [3.07, 1.81, 18.65], [4.651, 0.904, 19.313], [4.656, 0.934, 16.111], [3.093, 1.796, 21.814], [3.095, 1.829, 23.702], [4.652, 0.897, 24.358], [4.65, 0.896, 21.259], [1.549, 4.482, 16.773], [1.55, 4.441, 18.716], [3.108, 3.578, 19.296], [3.138, 3.568, 16.161], [1.554, 4.467, 21.811], [1.585, 4.454, 23.706], [3.106, 3.581, 24.353], [3.103, 3.578, 21.187], [0.004, 1.793, 26.92], [0.035, 1.815, 28.807], [1.549, 0.895, 29.431], [1.552, 0.892, 26.336], [-1.556, 4.473, 26.921], [-1.552, 4.473, 28.826], [-0.006, 3.579, 29.454], [-0.037, 3.562, 26.307], [3.099, 1.799, 26.914], [3.068, 1.816, 28.809], [4.655, 0.901, 29.451], [4.654, 0.934, 26.316], [1.558, 4.468, 26.916], [1.552, 4.435, 28.86], [3.108, 3.581, 29.453], [3.142, 3.562, 26.251]]}, "run_times": ["r²SCAN+rVV10 relaxation of a strained layer in VASP, 2 runs (32 atoms): 805 to 1,155 s each on 16 vCPUs (AMD EPYC).", "r²SCAN and HSE06 levels of a strained layer in VASP, 2 runs (32 atoms): 995 to 1,701 s each on 16 vCPUs (AMD EPYC, Intel Xeon).", "r²SCAN levels of a strained layer, without and with spin–orbit coupling, in VASP, 2 runs (32 atoms): 772 to 857 s each on 16 vCPUs (AMD EPYC, Intel Xeon).", "r²SCAN relaxation of the superlattice in VASP, 2 runs (96 atoms): 967 s each on 60 vCPUs (AMD EPYC)."]}